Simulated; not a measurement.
{"formula": "La2PdPt", "space_group": "R-3m", "property": "Bader charges", "method": {"name": "r²SCAN, with Bader's analysis of the density", "program": "our DFT code", "known_error": "In our tests on over 100 crystals, our DFT code's and VASP's mean charges of an element differed by 0.01 e in the median, and by about 0.3 e at most, in perchlorates, where our DFT code's match a calculation with all the electrons."}, "notes": ["A Bader charge is not an oxidation state: in a salt it's usually smaller, and in an alloy it also counts how the atoms share the space.", "Our own script averages the atoms' charges, and gives any maximum of the density on a bond between two like atoms of a non-metal or metalloid to those atoms.", "Electrons between the atoms, as in an electride, count as an atom's unless the density has a maximum there.", "The values leave out spin–orbit coupling."], "caution": "The crystal's structure or ground state is in some doubt; see the notes after the results.", "values": {"mean_charges_e": {"La": 1.5, "Pd": -1.38, "Pt": -1.62}, "mean_basin_volumes_Å3": {"La": 22.5, "Pd": 31.3, "Pt": 32.5}}, "structure": {"cell": {"a": 4.256, "c": 20.828}, "sites": [["La", "6c", 0, 0, 0.2482], ["Pd", "3a", 0, 0, 0], ["Pt", "3b", 0, 0, 0.5]], "relaxed_in": "r²SCAN", "starting_structure": "a calculated one from the Alexandria database"}, "ground_state": {"method": "r²SCAN", "program": "our DFT code", "energy_above_hull_meV_per_atom": 51, "magnetic_order": "none"}, "notes_on_the_results": {"notes": ["The remaining notes are on the crystal's structure and ground state.", "The crystal lies 51 meV per atom above another structure of this formula, one from Alexandria in space group P2_1/m."]}, "run_times": {"this_property": ["Our DFT code, r²SCAN single point with Bader charges (4 atoms, 2,048 k-points): 40 s on 4 vCPUs (Intel Xeon)."]}}